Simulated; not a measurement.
{"formula": "HfV2O6", "space_group": "C2/m", "property": "infrared spectrum", "method": {"name": "r²SCAN+U (U = 1 eV on V), from the harmonic vibrations at Γ and the Born charges, with those charges from Berry phases, and with the electronic permittivity in HSE06", "program": "dft", "known_error": "In our tests of r²SCAN on 200 measured infrared and Raman lines of 41 crystals, half of the frequencies were within 1.6% and nine in ten within 7%, soft ones worst, but no intensity was compared with a measurement; none of those tests was on a magnet."}, "notes": ["In our tests HSE06's electronic permittivity was 5% below the measured one in MnO, and 7 to 25% below PBEsol+U's in four oxides.", "By symmetry, the optical modes are 8Ag + 4Bg, seen in Raman spectra alone; and 4Au + 8Bu, seen in infrared spectra alone.", "Only a few kinds of bond are examined in naming a mode's motion, so it may also stretch others.", "The lines are at their harmonic, transverse frequencies. Stability away from Γ wasn't calculated. Intensities are areas, averaged over directions and for a mole of the formula as it's written. A relative one has the largest as 100, and is null where symmetry forbids the line. Brackets give the direction of the field that is absorbed. Only the main shares of the kinetic energy are given.", "The values leave out spin–orbit coupling.", "The remaining notes are on the crystal's structure and ground state.", "r²SCAN+U can choose the wrong magnetic order, or give one to a crystal that really has none.", "A U can give moments to a compound with one d electron that really has none, as it does the metal SrVO₃, and VO₂, whose ions really pair."], "values": {"infrared_active_lines": 12, "strongest_line_cm-1": 845, "its_intensity_km_per_mol": 3760, "total_intensity_km_per_mol": 11496, "highest_polar_longitudinal_frequency_cm-1": 1060, "lines": [{"frequency_cm-1": 97, "symmetry": "Au (∥ b)", "relative_intensity": 6, "raman_active": false, "kinetic_energy": "Hf 50%, V 29%, O 20%"}, {"frequency_cm-1": 106, "symmetry": "Ag", "relative_intensity": null, "raman_active": true, "kinetic_energy": "O 81%, V 19%"}, {"frequency_cm-1": 184, "symmetry": "Bu (⊥ b)", "relative_intensity": 7, "raman_active": false, "kinetic_energy": "Hf 44%, O 37%, V 19%"}, {"frequency_cm-1": 190, "symmetry": "Bg", "relative_intensity": null, "raman_active": true, "kinetic_energy": "O 86%"}, {"frequency_cm-1": 193, "symmetry": "Bu (⊥ b)", "relative_intensity": 10, "raman_active": false, "kinetic_energy": "O 44%, Hf 38%, V 18%"}, {"frequency_cm-1": 207, "symmetry": "Au (∥ b)", "relative_intensity": 1, "raman_active": false, "kinetic_energy": "O 87%"}, {"frequency_cm-1": 263, "symmetry": "Bu (⊥ b)", "relative_intensity": 3, "raman_active": false, "kinetic_energy": "O 79%"}, {"frequency_cm-1": 270, "symmetry": "Ag", "relative_intensity": null, "raman_active": true, "kinetic_energy": "O 78%, V 22%"}, {"frequency_cm-1": 303, "symmetry": "Bg", "relative_intensity": null, "raman_active": true, "kinetic_energy": "V 72%, O 28%"}, {"frequency_cm-1": 304, "symmetry": "Bu (⊥ b)", "relative_intensity": 15, "raman_active": false, "kinetic_energy": "O 85%"}, {"frequency_cm-1": 318, "symmetry": "Ag", "relative_intensity": null, "raman_active": true, "kinetic_energy": "O 53%, V 47%"}, {"frequency_cm-1": 347, "symmetry": "Au (∥ b)", "relative_intensity": 28, "raman_active": false, "kinetic_energy": "O 93%"}, {"frequency_cm-1": 376, "symmetry": "Ag", "relative_intensity": null, "raman_active": true, "kinetic_energy": "O 63%, V 37%"}, {"frequency_cm-1": 451, "symmetry": "Bu (⊥ b)", "relative_intensity": 2, "raman_active": false, "kinetic_energy": "O 83%, V 16%"}, {"frequency_cm-1": 454, "symmetry": "Ag", "relative_intensity": null, "raman_active": true, "kinetic_energy": "O 53%, V 47%"}, {"frequency_cm-1": 463, "symmetry": "Bg", "relative_intensity": null, "raman_active": true, "kinetic_energy": "O 97%"}, {"frequency_cm-1": 485, "symmetry": "Bu (⊥ b)", "relative_intensity": 72, "raman_active": false, "kinetic_energy": "O 61%, V 39%", "motion": "stretches V–O"}, {"frequency_cm-1": 535, "symmetry": "Ag", "relative_intensity": null, "raman_active": true, "kinetic_energy": "O 100%", "motion": "stretches V–O"}, {"frequency_cm-1": 625, "symmetry": "Au (∥ b)", "relative_intensity": 55, "raman_active": false, "kinetic_energy": "O 74%, V 26%", "motion": "stretches V–O"}, {"frequency_cm-1": 628, "symmetry": "Bu (⊥ b)", "relative_intensity": 6, "raman_active": false, "kinetic_energy": "O 83%, V 15%", "motion": "stretches V–O"}, {"frequency_cm-1": 698, "symmetry": "Ag", "relative_intensity": null, "raman_active": true, "kinetic_energy": "O 89%", "motion": "stretches V–O"}, {"frequency_cm-1": 704, "symmetry": "Bg", "relative_intensity": null, "raman_active": true, "kinetic_energy": "O 89%", "motion": "stretches V–O"}, {"frequency_cm-1": 845, "symmetry": "Bu (⊥ b)", "relative_intensity": 100, "raman_active": false, "kinetic_energy": "O 77%, V 23%", "motion": "stretches V–O"}, {"frequency_cm-1": 971, "symmetry": "Ag", "relative_intensity": null, "raman_active": true, "kinetic_energy": "O 83%, V 17%", "motion": "stretches V–O"}]}, "structure": {"cell": {"a": 10.33, "b": 3.385, "c": 7.069, "beta": 97.7}, "sites": [["Hf", "2a", 0, 0, 0], ["V", "4i", 0.2534, 0, 0.677], ["O", "4i", 0.1188, 0, 0.7857], ["O", "4i", 0.1926, 0, 0.4003], ["O", "4i", 0.397, 0, 0.8784]], "relaxed_in": "r²SCAN+U (U = 1 eV on V)", "starting_structure": "a calculated one from the Alexandria database"}, "ground_state": {"method": "r²SCAN+U", "program": "dft", "energy_above_hull_meV_per_atom": 57, "magnetic_order": "antiferromagnetic"}, "notes_on_the_results": {"notes": ["The Born charges, as means over directions and each element's atoms, are 6.39 for Hf, 3.95 for V and −2.38 for O. A line's dipole needn't follow from the mean Born charges, since their principal values run from −5.45 to −0.66 for O."]}, "run_times": {"this_property": ["r²SCAN+U finite-difference Γ-point phonons with their ground state (18 atoms, 108 k-points, spin-polarised): 19 min on 16 vCPUs (AMD EPYC).", "r²SCAN+U single point with Berry-phase polarisation, 19 runs (18 atoms, 363 k-points, spin-polarised): 2.7 to 9.8 min each on 16 vCPUs (AMD EPYC), summing to 1.9 h.", "HSE06 single point (18 atoms, 40 k-points, spin-polarised): 6.0 min on 16 vCPUs (AMD EPYC).", "HSE06 DFPT permittivity and Born charges with their ground state (18 atoms, 40 k-points, spin-polarised): 39 min on 32 vCPUs (AMD EPYC).", "Together these used 58 vCPU-hours."]}}